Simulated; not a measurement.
{"formula": "SrPd3AgAu", "space_group": "P-6m2", "property": "relaxed structure and formation energy", "method": {"name": "r²SCAN", "program": "dft", "known_error": "On alloys and other crystals with few anions or none in our tests, it missed measured formation enthalpies by 0.05 eV per atom and volumes by 1.5% on average. Its competing phases and elements may have used any of our builds. Put on one zero, their energies agreed within 0.13 meV per atom in nine of ten, but about one magnetic run in fifty ended in another state."}, "notes": ["A learned potential took the relaxation's first steps, and DFT finished it. No distortion of lower symmetry was looked for, except any that an order of spins or orbitals brings, so the crystal may be unstable against one.", "The values with spin–orbit coupling rest on a further run, with no atom moved. All the others leave it out.", "The hull is built from a list of measured and predicted phases of these elements, in the same method. Most of those were relaxed by a learned potential and then loosely by DFT, which in a few left the potential's cell as it was.", "In our tests the cohesive energies of 22 transition metals missed by 0.4 eV per atom on average, and a compound carries its elements' errors in proportion.", "The states at the Fermi level are averaged over about 0.1 eV.", "Our list of phases has no other structure of this formula, so none was compared."], "values": {"formation_energy_eV_per_atom": -0.448, "energy_above_hull_meV_per_atom": 5, "cohesive_energy_eV_per_atom": 3.85, "band_gap_eV": 0.0, "states_at_fermi_level_per_eV_per_atom": 0.37, "unenhanced_sommerfeld_coefficient_mJ_per_K2_per_mol_of_atoms": 0.88, "density_g_per_cm3": 10.04, "volume_Å3_per_atom": 19.63, "magnetic_order": "none", "formation_energy_with_spin_orbit_eV_per_atom": -0.448, "band_gap_with_spin_orbit_eV": 0.0, "states_at_fermi_level_with_spin_orbit_per_eV_per_atom": 0.39, "dimensions_of_bonding": 3, "is_polar": false, "nearest_neighbours_Å": {"Pd–Ag": 2.75, "Pd–Au": 2.75, "Sr–Ag": 3.18}, "neighbours": {"Sr": "3 Ag at 3.18 Å, 3 Au at 3.18 Å and 12 Pd at 3.55 Å", "Pd": "2 Ag at 2.75 Å, 2 Au at 2.75 Å, 4 Pd (2 at 2.75 and 2 at 2.76 Å) and 4 Sr at 3.55 Å [icosahedron]", "Ag": "6 Pd at 2.75 Å, 3 Sr at 3.18 Å and 3 Au at 3.18 Å", "Au": "6 Pd at 2.75 Å, 3 Sr at 3.18 Å and 3 Ag at 3.18 Å"}, "lowest_mixture_of_other_formulas": [{"formula": "Sr3Pd7Au2", "space_group": "R-3m", "share_of_atoms": 0.5, "formation_energy_eV_per_atom": -0.61, "structure_is_from": "Alexandria"}, {"formula": "SrPd3Au2", "space_group": "P6/mmm", "share_of_atoms": 0.25, "formation_energy_eV_per_atom": -0.519, "structure_is_from": "OQMD"}, {"formula": "PdAg3", "space_group": "P4/mmm", "share_of_atoms": 0.143, "formation_energy_eV_per_atom": -0.075, "structure_is_by_analogy": true}, {"formula": "Pd4Ag5", "space_group": "C2/m", "share_of_atoms": 0.107, "formation_energy_eV_per_atom": -0.076, "structure_is_from": "Alexandria"}], "energy_above_that_mixture_meV_per_atom": 5}, "structure": {"cell": {"a": 5.511, "c": 4.478}, "sites": [["Sr", "1a", 0, 0, 0], ["Pd", "3k", 0.4999, 0.5001, 0.5], ["Ag", "1c", "1/3", "2/3", 0], ["Au", "1e", "2/3", "1/3", 0]], "relaxed_in": "r²SCAN", "before_relaxation": {"source": "a calculated one from the Open Quantum Materials Database", "space_group": "P-6m2", "cell": {"a": 5.544, "c": 4.513}, "sites": [["Sr", "1a", 0, 0, 0], ["Pd", "3k", 0.4999, 0.5001, 0.5], ["Ag", "1c", "1/3", "2/3", 0], ["Au", "1e", "2/3", "1/3", 0]]}}, "notes_on_the_results": {"notes": ["The formation energy is relative to fcc Sr (ferromagnetic in r²SCAN, unlike the real metal; the moments lower that metal by about 8 meV per Sr atom), fcc Pd (ferromagnetic in r²SCAN, unlike the real metal; the moments lower that metal by about 10 meV per Pd atom), fcc Ag and fcc Au.", "No lower state came from starting with parallel spins."]}, "run_times": {"relaxation_and_ground_state": ["The learned potential PET-MAD, first guess at the structure, which DFT may not use (6 atoms): 10 s on 4 vCPUs (AMD EPYC).", "r²SCAN single point, 5 runs (6 atoms): from 8 s (80 k-points, spin-polarised) to 14 s (392 k-points, spin-polarised, light settings) on 4 vCPUs (AMD EPYC), summing to 56 s.", "r²SCAN relaxation (6 atoms, 441 k-points, 4 steps): 13 s on 4 vCPUs (AMD EPYC).", "r²SCAN single point with band energies (6 atoms, 441 k-points, bands at 166 k-points): 33 s on 4 vCPUs (AMD EPYC).", "r²SCAN single point with density of states (6 atoms, 189 k-points, 1,512-point k-mesh for the density of states): 20 s on 4 vCPUs (AMD EPYC).", "r²SCAN+SOC single point with density of states (6 atoms, 189 k-points, 1,512-point k-mesh for the density of states): 20 s on 16 vCPUs (AMD EPYC).", "Together these used 14 vCPU-minutes."]}}